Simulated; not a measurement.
{"material": "amorphous SiO₂/largely crystalline HfO₂ with an oxide layer of 50% Nb and 50% Y", "family": "dipole layers between amorphous silica and largely crystalline hafnia", "design": {"dopant": "Nb", "codopant": "Y", "share": 50}, "added_cations_1e14_per_cm2": {"Nb": 3.63, "Y": 3.63}, "method": "Learned potentials made this structure. NEP89 quenched the two films, and PET-MAD relaxed them, and then, with every mass set to 25 u, melted the middle of the stack at 5000 K, held it at 3200 K for 4.5 ps, cooled it to 1400 K in 9 ps and then to 100 K, and relaxed it. r²SCAN at 500 eV (PAW, Γ point, dipole correction) then relaxed it for up to 12 steps, towards 0.12 eV/Å. Atoms tagged 0 stayed where the potentials put them, and those tagged 2 moved as one body. The undoped stacks' and crystalline oxides' values were calculated beforehand in the DFT code, with the same PAW files. A threshold shift is the vacuum step of a blank, which is the same stack with a layer of HfO₂, less this stack's.", "check_against_measurements": "This method missed its check: for six elements, differences between mean shifts were 0.32 V off, where 0.25 was allowed and predicting no change gives 0.44. That supports a large change's direction, and not its size. The other quantities are unchecked. No measured shift was compared for Nb. Measured with Y alone, in other stacks: −0.14 V for 0.1 nm of its oxide, and −0.22 V for 0.7 nm (Zheng et al., IEEE Transactions on Electron Devices, 2022).", "limits": "There is no silicon channel, gate metal or fixed charge, and the layer was put at the interface by hand. The potentials have no explicit long-range electrostatics. PET-MAD's energies favour large dipoles more than r²SCAN's do, so it probably exaggerates differences between layers. The slab's free faces can set its gap. The melt's height is fixed by an assumed volume for each oxide, which the added thickness mostly repeats.", "note": "This is one small glass. Its step scatters from glass to glass by 0.6 to 1.2 V, depending on the layer, so only the mean of many is a prediction. A state's shares are as the DFT code divides it among the atoms, and another division would give other shares.", "zero_of_the_shifts": "The blank only adds HfO₂ to HfO₂, which should shift nothing, yet its vacuum step lies 0.26 ± 0.05 V from that of the stack with no layer, for an unknown cause. So the zero of these shifts is unsure by about that much, and those from the blank were mostly more negative than the measured ones. This layer's mean shift is negative from the blank and positive from the stack with no layer, so the calculation doesn't show which way it moves a threshold.", "threshold_shift_of_all_cells_V": {"mean": -0.158, "standard_error": 0.061, "cells": 126, "mean_from_the_stack_with_no_layer": 0.104}, "r2SCAN": {"vacuum_step_hafnia_less_silica_eV": -1.833, "slab_gap_eV": 3.688, "highest_filled_state_shares": {"Si": 0.01, "O": 0.95, "Hf": 0.03, "Nb": 0.01, "Y": 0.01}, "lowest_empty_state_shares": {"Si": 0.01, "O": 0.32, "Hf": 0.02, "Nb": 0.65, "Y": 0.01}, "threshold_shift_V": 0.29, "largest_force_left_eV_per_angstrom": 0.111, "dopants": {"Nb": {"effective_coordination_number": 4.12, "oxygen_bond_angstrom": 1.866, "share_of_its_oxygens_on_Si": 0.2, "share_of_its_oxygens_on_Hf": 0.2}, "Y": {"effective_coordination_number": 5.08, "oxygen_bond_angstrom": 2.262, "share_of_its_oxygens_on_Si": 0.22, "share_of_its_oxygens_on_Hf": 0.39}}, "Si_O_Si_bridges": 45, "oxygens_on_one_Si": 6, "O_O_bonds": 0}, "structure_from_the_learned_potentials": {"cell_angstrom": [10.5, 10.5, 29.0], "elements": "Si O Si Si Si O O O O Si O O Si O O O O O Si O O Si O O Si Si O Si O Si O O O O Si O O Si O Si O O O Si Si O Si Si Si O Si O O O Si O O O O O O O O Si O O O O O Si O O Hf O Hf O O O O O O Hf O O O Hf Hf O Hf O O Hf Hf Hf O O Hf O Hf O O Hf Hf Hf O Hf O O O Hf O O Hf Hf Hf O O O O O O Hf O O Hf O O O O O O O O O O Hf O O Hf Hf O O O O Nb O Y O O O O Nb O Nb O O Y O O O O Y Y O Nb O O O", "tags": "000010011100010000011100110110011101101110000110110000111001101111001000221212122212212122222111211121122122221122122121122111222221111112111111111111111111111111111111", "positions_angstrom": [[8.664, 9.329, 6.007], [10.185, 8.838, 5.946], [7.684, 6.596, 5.86], [7.259, 2.282, 8.286], [7.826, 8.435, 11.386], [2.057, 10.131, 5.928], [5.978, 1.662, 7.492], [2.624, 5.27, 10.572], [3.957, 7.04, 11.913], [2.863, 2.377, 8.86], [9.453, 3.037, 5.013], [3.985, 9.291, 7.403], [4.941, 5.082, 6.033], [10.05, 10.269, 9.382], [10.035, 4.465, 7.262], [1.264, 8.725, 7.991], [8.048, 9.364, 7.527], [1.68, 3.224, 8.059], [7.469, 8.053, 8.326], [3.678, 0.191, 12.236], [3.604, 7.339, 9.294], [3.118, 0.99, 13.549], [6.226, 5.941, 5.517], [8.746, 0.332, 5.396], [5.308, 4.395, 8.95], [3.844, 6.292, 10.501], [8.416, 2.32, 7.17], [9.016, 0.563, 10.368], [4.188, 3.255, 9.006], [5.539, 1.998, 5.946], [4.389, 0.881, 5.676], [0.566, 6.074, 12.133], [0.268, 7.967, 10.446], [7.921, 1.432, 9.522], [3.386, 0.126, 6.717], [2.829, 1.632, 10.314], [0.302, 4.969, 9.647], [2.026, 5.938, 5.88], [8.177, 10.034, 11.323], [3.32, 0.081, 10.652], [6.778, 3.716, 8.877], [6.88, 1.986, 5.023], [7.811, 8.13, 5.258], [4.512, 8.522, 8.704], [0.859, 4.606, 8.176], [9.969, 1.46, 11.343], [0.411, 2.293, 12.361], [1.22, 8.806, 6.37], [1.111, 5.001, 11.054], [5.188, 5.409, 10.203], [9.922, 4.499, 5.633], [8.8, 5.603, 5.238], [1.813, 5.718, 7.481], [5.887, 7.891, 8.185], [0.083, 7.654, 12.053], [1.168, 3.504, 11.637], [6.419, 8.022, 12.043], [4.932, 5.23, 7.636], [3.539, 5.602, 5.414], [1.99, 9.746, 10.337], [1.491, 1.347, 13.192], [0.9, 5.006, 5.117], [4.515, 9.753, 9.857], [0.763, 9.173, 9.486], [7.914, 7.951, 9.844], [8.954, 7.697, 12.29], [4.967, 3.49, 5.722], [1.839, 7.519, 5.627], [2.951, 10.491, 14.843], [8.409, 1.913, 5.599], [7.998, 6.759, 7.474], [3.024, 1.074, 7.961], [6.146, 5.197, 22.461], [7.258, 3.447, 22.171], [4.396, 10.441, 19.89], [9.979, 10.445, 21.973], [5.838, 5.204, 20.376], [7.588, 1.698, 23.985], [0.534, 3.298, 18.343], [4.779, 1.695, 23.937], [9.978, 3.44, 21.969], [3.482, 10.444, 23.56], [7.605, 3.153, 15.045], [2.01, 10.444, 22.168], [7.259, 10.449, 22.171], [1.832, 8.819, 18.452], [0.894, 1.694, 22.45], [6.044, 6.899, 18.516], [0.896, 8.694, 22.453], [2.337, 8.696, 23.983], [2.337, 1.697, 23.976], [8.734, 3.445, 23.558], [0.896, 5.193, 22.451], [9.636, 3.377, 19.849], [8.542, 1.694, 20.065], [6.934, 7.085, 14.448], [6.147, 8.699, 22.459], [4.713, 5.221, 16.285], [9.802, 6.94, 19.859], [8.584, 5.205, 20.145], [4.73, 10.447, 21.977], [4.541, 7.012, 19.856], [1.758, 4.916, 18.522], [8.733, 10.447, 23.56], [7.59, 5.196, 23.987], [1.846, 1.653, 18.726], [10.031, 1.696, 23.929], [4.78, 5.196, 23.936], [2.008, 6.944, 22.169], [6.143, 1.698, 22.46], [5.818, 1.726, 20.198], [1.949, 5.595, 16.491], [3.482, 6.944, 23.561], [3.48, 3.444, 23.56], [9.632, 10.458, 19.822], [9.977, 6.944, 21.969], [4.78, 8.694, 23.933], [3.043, 3.299, 18.26], [2.337, 5.194, 23.982], [6.492, 8.722, 16.644], [0.584, 1.679, 20.328], [8.736, 6.945, 23.561], [7.59, 8.701, 23.986], [3.278, 1.665, 20.156], [4.455, 3.471, 19.831], [3.343, 5.333, 19.738], [4.729, 6.945, 21.976], [10.032, 5.193, 23.926], [4.729, 3.445, 21.978], [2.009, 3.446, 22.164], [10.032, 8.69, 23.929], [8.599, 8.632, 20.023], [0.608, 8.684, 20.235], [5.86, 8.719, 20.332], [5.827, 3.643, 18.418], [7.095, 8.739, 18.638], [0.618, 5.108, 20.266], [7.258, 6.948, 22.176], [6.979, 1.748, 18.449], [7.166, 5.187, 18.747], [0.57, 10.485, 18.362], [8.206, 10.485, 18.28], [3.299, 8.7, 19.999], [3.093, 0.04, 18.102], [9.414, 3.084, 15.219], [4.075, 2.164, 14.081], [5.485, 3.406, 15.117], [0.781, 6.862, 18.426], [5.392, 5.12, 13.454], [8.274, 3.443, 18.228], [3.568, 7.472, 17.878], [3.537, 6.561, 16.235], [9.938, 3.03, 13.416], [5.318, 6.884, 13.26], [9.319, 8.693, 15.424], [6.457, 10.117, 14.453], [4.907, 10.445, 16.166], [1.424, 8.46, 16.445], [9.903, 4.759, 15.889], [5.901, 1.737, 16.642], [8.605, 6.838, 18.062], [10.279, 6.838, 16.395], [0.74, 9.943, 14.907], [0.727, 8.607, 13.163], [7.455, 8.732, 15.063], [4.134, 7.531, 14.7], [10.174, 1.45, 15.708], [5.697, 10.331, 18.39]]}, "structure_after_r2SCAN": {"cell_angstrom": [10.5, 10.5, 29.0], "elements": "Si O Si Si Si O O O O Si O O Si O O O O O Si O O Si O O Si Si O Si O Si O O O O Si O O Si O Si O O O Si Si O Si Si Si O Si O O O Si O O O O O O O O Si O O O O O Si O O Hf O Hf O O O O O O Hf O O O Hf Hf O Hf O O Hf Hf Hf O O Hf O Hf O O Hf Hf Hf O Hf O O O Hf O O Hf Hf Hf O O O O O O Hf O O Hf O O O O O O O O O O Hf O O Hf Hf O O O O Nb O Y O O O O Nb O Nb O O Y O O O O Y Y O Nb O O O", "tags": "000010011100010000011100110110011101101110000110110000111001101111001000221212122212212122222111211121122122221122122121122111222221111112111111111111111111111111111111", "positions_angstrom": [[8.664, 9.329, 6.007], [10.185, 8.838, 5.946], [7.684, 6.596, 5.86], [7.259, 2.282, 8.286], [7.823, 8.404, 11.373], [2.057, 10.131, 5.928], [5.978, 1.662, 7.492], [2.627, 5.248, 10.559], [3.956, 7.052, 11.858], [2.869, 2.38, 8.854], [9.453, 3.037, 5.013], [3.985, 9.291, 7.403], [4.941, 5.082, 6.033], [10.028, 10.241, 9.385], [10.035, 4.465, 7.262], [1.264, 8.725, 7.991], [8.048, 9.364, 7.527], [1.68, 3.224, 8.059], [7.469, 8.053, 8.326], [3.637, 0.139, 12.208], [3.589, 7.333, 9.261], [3.008, 0.951, 13.47], [6.226, 5.941, 5.517], [8.746, 0.332, 5.396], [5.314, 4.391, 8.941], [3.838, 6.283, 10.46], [8.416, 2.32, 7.17], [8.981, 0.539, 10.351], [4.196, 3.252, 9.006], [5.539, 1.998, 5.946], [4.389, 0.881, 5.676], [0.571, 6.039, 12.125], [0.29, 7.927, 10.413], [7.881, 1.395, 9.511], [3.386, 0.126, 6.717], [2.84, 1.629, 10.306], [0.293, 4.963, 9.644], [2.026, 5.938, 5.88], [8.175, 10.003, 11.327], [3.311, 0.07, 10.623], [6.788, 3.717, 8.876], [6.88, 1.986, 5.023], [7.811, 8.13, 5.258], [4.512, 8.522, 8.704], [0.859, 4.606, 8.176], [9.898, 1.488, 11.3], [0.351, 2.29, 12.32], [1.22, 8.806, 6.37], [1.116, 4.977, 11.037], [5.194, 5.414, 10.19], [9.922, 4.499, 5.633], [8.8, 5.603, 5.238], [1.813, 5.718, 7.481], [5.887, 7.891, 8.185], [0.083, 7.61, 12.008], [1.156, 3.481, 11.619], [6.431, 8.002, 12.059], [4.932, 5.23, 7.636], [3.539, 5.602, 5.414], [1.975, 9.751, 10.312], [1.399, 1.288, 13.101], [0.9, 5.006, 5.117], [4.52, 9.745, 9.855], [0.753, 9.16, 9.473], [7.92, 7.926, 9.837], [8.959, 7.644, 12.247], [4.967, 3.49, 5.722], [1.839, 7.519, 5.627], [2.83, 10.452, 14.758], [8.409, 1.913, 5.599], [7.998, 6.759, 7.474], [3.024, 1.074, 7.961], [5.797, 5.025, 22.248], [6.909, 3.275, 21.957], [4.095, 10.281, 19.678], [9.63, 10.273, 21.76], [5.514, 5.028, 20.154], [7.239, 1.526, 23.771], [0.248, 3.126, 18.138], [4.43, 1.522, 23.723], [9.629, 3.268, 21.756], [3.133, 10.272, 23.346], [7.525, 2.998, 14.946], [1.66, 10.272, 21.954], [6.91, 10.277, 21.958], [1.577, 8.652, 18.281], [0.545, 1.522, 22.237], [5.794, 6.743, 18.332], [0.547, 8.522, 22.239], [1.988, 8.523, 23.769], [1.988, 1.525, 23.763], [8.385, 3.272, 23.344], [0.547, 5.021, 22.238], [9.341, 3.215, 19.633], [8.238, 1.531, 19.863], [6.913, 6.923, 14.389], [5.798, 8.526, 22.246], [4.594, 5.118, 16.167], [9.514, 6.767, 19.632], [8.266, 5.038, 19.934], [4.381, 10.275, 21.763], [4.255, 6.845, 19.647], [1.464, 4.75, 18.264], [8.384, 10.275, 23.346], [7.241, 5.024, 23.774], [1.55, 1.484, 18.508], [9.682, 1.523, 23.716], [4.431, 5.024, 23.722], [1.659, 6.772, 21.956], [5.794, 1.526, 22.247], [5.497, 1.555, 19.998], [1.794, 5.48, 16.284], [3.133, 6.772, 23.348], [3.131, 3.272, 23.346], [9.35, 10.285, 19.612], [9.628, 6.771, 21.756], [4.431, 8.522, 23.719], [2.753, 3.127, 18.039], [1.988, 5.022, 23.768], [6.344, 8.594, 16.453], [0.27, 1.504, 20.109], [8.387, 6.773, 23.347], [7.241, 8.529, 23.773], [2.961, 1.505, 19.95], [4.145, 3.306, 19.607], [3.035, 5.179, 19.483], [4.38, 6.773, 21.763], [9.683, 5.021, 23.713], [4.38, 3.273, 21.764], [1.66, 3.274, 21.951], [9.683, 8.518, 23.715], [8.303, 8.46, 19.844], [0.299, 8.512, 20.031], [5.544, 8.556, 20.127], [5.545, 3.454, 18.216], [6.827, 8.572, 18.464], [0.302, 4.945, 20.03], [6.909, 6.776, 21.963], [6.714, 1.569, 18.276], [6.874, 5.016, 18.532], [0.299, 10.296, 18.162], [7.95, 10.313, 18.086], [2.995, 8.528, 19.828], [2.826, -0.129, 17.923], [9.324, 2.988, 15.196], [3.922, 2.162, 13.969], [5.394, 3.293, 15.003], [0.528, 6.715, 18.211], [5.311, 5.021, 13.341], [8.006, 3.275, 18.01], [3.369, 7.364, 17.695], [3.392, 6.436, 16.072], [9.912, 3.023, 13.41], [5.294, 6.788, 13.202], [9.173, 8.696, 15.29], [6.272, 9.992, 14.28], [4.744, 10.266, 15.986], [1.258, 8.318, 16.264], [9.775, 4.653, 15.893], [5.737, 1.564, 16.441], [8.36, 6.692, 17.857], [10.07, 6.763, 16.178], [0.626, 9.894, 14.833], [0.718, 8.559, 13.117], [7.329, 8.653, 14.886], [4.09, 7.452, 14.606], [10.146, 1.382, 15.658], [5.439, 10.172, 18.202]]}, "run_times": ["melt and quench of 2 cells with the learned potential PET-MAD, 64 runs (168 atoms): 2,430 to 6,181 s each on 4 vCPUs (AMD EPYC, Intel Xeon).", "r²SCAN relaxation, 128 runs (168 atoms): 105 to 1,023 s each on 16 vCPUs (AMD EPYC, Intel Xeon).", "HSE06 single point, 4 runs (168 atoms): 433 to 1,474 s each on 16 vCPUs (AMD EPYC, Intel Xeon)."]}